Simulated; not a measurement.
{"formula": "KBeScTe3", "space_group": "Cmcm", "property": "orbital make-up of the electronic states", "method": {"name": "r²SCAN+rVV10, with Löwdin's projections of the states", "program": "our DFT code", "known_error": "In our tests on 61 crystals, our DFT code and VASP agreed within 0.05 eV on a centre and 1 point on a share nine times in ten, but another choice of orbitals often changes a share by 10 to 60% of itself, and typically moves a centre by 0.1 eV, or by 0.3 for an early metal's d and 0.7 for a metal's p."}, "notes": ["Our DFT code projects the states on free atoms' orbitals, made orthogonal by Löwdin's method, and our own script averages over energy, so counts and shares are approximate.", "A shell's centre is the mean energy of the middle 80% of its filled states, over all its element's atoms, and its marks are the means around their 10% and 90% points. Its count includes its share of the bonds, so a formally empty shell has one too.", "Energies are from the valence-band top, and states are counted down to −17 eV. A shell may have gaps between its marks, so its centre is a mean and needn't be a level. Weight in a distant band can pull a mark far out, and the centre too.", "The shares of the highest filled and the lowest empty state are means over any states that are degenerate with them. Those within 0.3 eV can differ, since a flatter band nearby can outweigh that state.", "The rest of the states lies in shells that aren't named, such as most elements' outer s, or in no orbital, as between the atoms. Most metals' empty p shells aren't projected on, so their neighbours' counts and shares take in part of that weight.", "The d shell of Sc is wide enough to take in part of the neighbours' states, so its weight in the filled states can be too high.", "These states are calculated without spin–orbit coupling, which would split Te 5p.", "The remaining notes are on the crystal's structure and ground state.", "Without spin–orbit coupling, a narrow gap in r²SCAN+rVV10 of a compound of Sb, Te, Hg or Tl can be too wide as well as too narrow.", "With spin–orbit coupling a gap in r²SCAN+rVV10 is usually too narrow, so it needn't be nearer the real one than the gap without."], "structure": {"cell": {"a": 4.128, "b": 15.39, "c": 11.056}, "sites": [["K", "4c", 0, 0.2538, 0.25], ["Be", "4c", 0, 0.5367, 0.25], ["Sc", "4a", 0, 0, 0], ["Te", "4c", 0, 0.9381, 0.25], ["Te", "8f", 0, 0.3749, 0.565]], "relaxed_in": "r²SCAN+rVV10", "starting_structure": "a calculated one from the Open Quantum Materials Database"}, "values": {"filled_shells": {"K 3p": {"electrons_per_atom": 6.0, "centre_eV": -14.31, "lower_mark_eV": -14.4, "upper_mark_eV": -14.3}, "Sc 3d": {"electrons_per_atom": 1.7, "centre_eV": -2.4, "lower_mark_eV": null, "upper_mark_eV": -1.3}, "Te 5s": {"electrons_per_atom": 1.7, "centre_eV": -10.86, "lower_mark_eV": -11.6, "upper_mark_eV": -8.3}, "Te 5p": {"electrons_per_atom": 4.6, "centre_eV": -2.38, "lower_mark_eV": -4.2, "upper_mark_eV": -1.0}}, "shares_within_0.3_eV_of_the_valence_band_top_percent": {"Te 5p": 95, "Sc 3d": 3, "the rest": 2}, "shares_within_0.3_eV_of_the_conduction_band_bottom_percent": {"Sc 3d": 83, "Te 5p": 6, "the rest": 10}, "shares_of_the_highest_filled_state_percent": {"Te 5p": 99, "the rest": 1}, "shares_of_the_lowest_empty_state_percent": {"Sc 3d": 78, "Te 5p": 5, "the rest": 17}}, "ground_state": {"method": "r²SCAN+rVV10", "program": "our DFT code", "energy_above_hull_meV_per_atom": 23, "magnetic_order": "none"}, "notes_on_the_results": {"notes": ["Part of Sc 3d lies far down, among the s bands, which pull its lower mark down to −7.1 eV, so that isn't given as a value.", "The highest energy at which K 3p holds most of the states is −14.21 eV, and the next band begins 2.10 eV above that."]}, "run_times": {"this_property": ["Our DFT code, r²SCAN+rVV10 single point with density of states (12 atoms, 147 k-points, 980-point k-mesh for the density of states): 85 s on 16 vCPUs (Intel Xeon)."]}}